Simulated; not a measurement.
{"formula": "AcGeIrO6", "space_group": "P-31c", "property": "magnetic ground state among collinear orders", "method": {"name": "r²SCAN", "program": "dft", "known_error": "On insulators without a U in our tests, it told rightly whether a magnet has a net moment or is an antiferromagnet in 124 of 135, missed measured ordered moments by 0.4 μB on average, and gave an order to 9 of 22 that really have none."}, "notes": ["The moments are spins alone, and a site's is that within a sphere whose radius is about 0.4 of its atom's shortest bond. That holds only a third to three quarters of a 4d or 5d ion's spin.", "The values with spin–orbit coupling rest on a further run, with no atom moved and the spins started along c. All the others leave it out.", "The ground state's two gaps alone don't show whether spin–orbit coupling has inverted the bands.", "With spin–orbit coupling a gap in r²SCAN is usually too narrow, unless the bands are inverted, so it needn't be nearer the real one than the gap without.", "The magnetic orders were compared without spin–orbit coupling, which is strong on Ir, and can change which is lowest."], "caution": "Some of these results are doubtful; see the notes after them.", "values": {"magnetic_order": "antiferromagnetic", "kind_of_order_is_decided_in_this_method": true, "net_moment_μB_per_formula_unit": 0.0, "site_moments_μB": {"Ir": [0.85, -0.85], "O": [0.11, -0.11]}, "with_spin_orbit": {"sizes_of_spin_moments_μB": {"Ir": 0.8}}, "without_it_on_the_same_k_points": {"sizes_of_spin_moments_μB": {"Ir": 0.85}}, "list_of_orders": [{"order": "the ground state's order (spins opposed in none of the Ir–Ir pairs at 5.14 Å and all at 6.13 Å)", "energy_meV_per_magnetic_atom": -1.9}, {"order": "spins opposed in none of the Ir–Ir pairs at 5.14 Å and half at 6.13 Å", "energy_meV_per_magnetic_atom": -0.9}, {"order": "parallel spins", "energy_meV_per_magnetic_atom": 0}, {"order": "spins opposed in 2/3 of the Ir–Ir pairs at 5.14 Å and 1/3 at 6.13 Å", "energy_meV_per_magnetic_atom": 8.6}]}, "structure": {"cell": {"a": 5.138, "c": 10.731}, "sites": [["Ac", "2b", 0, 0, 0], ["Ge", "2c", "1/3", "2/3", 0.25], ["Ir", "2d", "2/3", "1/3", 0.25], ["O", "12i", 0.0091, 0.386, 0.1497]], "relaxed_in": "r²SCAN", "starting_structure": "a calculated one from the Alexandria database"}, "ground_state": {"method": "r²SCAN", "program": "dft", "energy_above_hull_meV_per_atom": 15}, "notes_on_the_results": {"notes": ["By their coarse meshes of k-points, the list's energies can be several meV off.", "Spins are parallel out to 5.14 Å, and opposed in all of the Ir–Ir pairs at 6.13 Å and in all at 8.00 Å. The spins form alternating (001) layers, 5.4 Å apart.", "This is the lowest state found from seven collinear starts. The list's distances and energies, per Ir, are from rougher runs with fewer k-points, on the structure relaxed from parallel spins. With the full k-points, and relaxed only where that promised a gain, this state lies 1.9 meV per Ir below parallel spins. Relaxing this order promised next to no gain, so its structure is the one to which the parallel start relaxed. The list leaves out further states, from +10.9 up.", "Without a U, the gap in r²SCAN of a compound with moments on an open d shell can be several times too narrow.", "By the formula's charges, its Ir has four 5d electrons, and in an octahedron spin–orbit coupling usually leaves such an ion with no moment (J = 0). So the real crystal may well have no moments on Ir, and no order of them. In our tests K₂OsBr₆ and Ba₂YIrO₆ kept their moments even with the coupling, though both are really non-magnetic (Warzanowski et al., doi:10.1103/PhysRevB.108.125120, 2023; and Hammerath et al., arXiv:1707.06027, 2017)."]}}